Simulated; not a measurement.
{"film": "amorphous Ga–Zn oxide (Ga:Zn = 1:1)", "defect": "one or two trapped holes", "series": "Trapped holes in amorphous Ga–Zn oxide (Ga:Zn = 1:1), from site to site", "method": "Plane-wave PAW DFT in our DFT code, at the one k-point (¼, ¼, ¼) and at the film's own fixed lattice. r²SCAN found the structures, with the middle of a smooth cutoff at 330 eV in the searches and then at 540 eV. HSE06, DD-PBE0 and HISS are single points at those structures, at 510 eV. DD-PBE0 has 1/ε∞ = 0.306 of exact exchange, by the film's calculated ε∞, and HISS is a double range-separated hybrid. An even number of electrons was relaxed without spin, and then tested for a lower magnetic state in r²SCAN, but not in the hybrids. \"HSE06, relaxed\" is no single point, but has each structure converged again in HSE06. At each charge DFT relaxed starting structures about the site. Where a first round of those gave a form of the wanted sort, with an even number of electrons, a learned potential proposed more. The lowest form of that sort was taken, which needn't be the lowest in the cell. Where hops were searched, it then settled, step by step, into any lower minimum that it reaches with its charge kept, either over less than 0.2 eV or, if that minimum is no hop away, by a way no higher than its lowest hop. The film wasn't annealed about it. No atom comes or goes, and charge 0 is the perfect film. At +2 two O are bonded, as a peroxide. The first starts lay within about 3.5 Å of the chosen O, and were followed wherever they relaxed to. At +1 one hole is trapped, within 4.2 Å of the chosen O, and may lie on other atoms. A single hole counts as trapped if two atoms have at least 0.45 of its spin in r²SCAN, by Hirshfeld's moments. r²SCAN tends to spread a hole, and to distort the film too little about it. It may find none where a hybrid would, and the hybrids' single points may bind one too weakly. That, or a missed form, would make the correlation energy U too low. So a hole was also relaxed in HSE06 directly, with the metals pushed back from one O near the defect, and the spin set there. It began from r²SCAN's lowest minimum, or from the form with no hole, and r²SCAN's starts may include its result. In \"HSE06, relaxed\", levels and comparisons between sites take the lower of the two forms, unless that hole went over 4.2 Å away. Where it's over 0.1 eV the lower, those comparisons leave out the other methods' values that involve this charge, as a film's means always do. They leave out those values in every method where HSE06's hole didn't stay at the defect, and r²SCAN's lies over 0.2 eV above one that spread or went elsewhere. A formation energy has the Fermi level at the same method's conduction edge and has Kumagai and Oba's correction for a charge's images. A level (q/q′) is the Fermi level at which those charges' lowest forms tie. Unless they say otherwise, levels are counted from the same method's conduction edge in the perfect cell, with its atoms at rest, so a positive one is in the band. The valence edge is that cell's highest filled level, and a level under it means that the holes would rather be in the band. Two charges' forms may lie at different places, and what is calculated from both then includes the energy of that move. The edges are from a 2×2×2 mesh through Γ. Electrons that spread over more than a quarter of the atoms are the band's, and give no value. Atoms' charges and spins, lengths and harmonic wavenumbers are r²SCAN's, the last with all but the defect's own atoms held. A free energy adds the ideal gases, those atoms' modes and an O₂'s spin states, less the chosen O's three modes for each O of the film that those atoms include or replace, and no other change in the film's vibrations or edges. To see whether the glass itself had relaxed, each of r²SCAN's forms was undone and relaxed, which can miss a gain. A form one hop away wasn't, and may include one. It's the end of a hop that was recorded, and others may end lower. In, Ga and Zn count as bonded to O, F or N within 2.65, 2.35 and 2.5 Å, and to Cl within 0.35 more. Two anions are bonded within 2.1 Å, or 2.3 with Cl. A metal's count of O leaves out an added O₂. Its bond to O is broken or made if it passes that length by 0.15 Å on both sides. Coordinates are in Å from the middle of the defect's anions, or from the O that has most of a lone hole, as are a form's distances to the chosen site and to other forms. The film's change leaves out any atom that is added or taken out, with its bonds.", "film's_making": "The film is modelled by 8 cubic, periodic and stoichiometric cells of 162 atoms, with no surface and no hydrogen of their own. A learned potential cooled each from a melt, at 10 K/ps from 1,900 to 700 K, at no pressure. r²SCAN relaxed the cells to zero pressure, though a cube keeps a shear stress of about 1 GPa, and aged them: it put a vacancy (neutral, and +2) or a proton at each O, or a hydride beside each metal atom, relaxed, undid that and relaxed again, and kept any form that was over 0.04 eV lower with no O–O or metal–metal bond. A wider search can still find lower ones. A sputtered or ALD film isn't made so, and its structure may differ.", "known_errors": "At 30 sites of ten such defects in three compositions, r²SCAN's search was repeated with up to twice the starts and other random shakes. Of their 55 forms, 51 kept their energy within 0.05 eV. The other four differed by 0.3 to 0.5 eV (20 to 35% of r²SCAN's mean gap), two each way, so a search can miss a lower form. In cells four times as large, relaxed again in r²SCAN at the lower cutoff and with no new search, 55 formation energies moved by 0.13 eV, and 39 levels by 0.12 (root mean squares; both about 9% of that gap). Those of charged added O, of two holes and of two trapped electrons moved by up to 0.5. One lone hole spread further there. At the same structures, 16 r²SCAN levels differed in VASP by 0.04 eV, and 47 formation energies by 0.08 (root mean squares; 3 and 6% of that gap). From each method's conduction edge, 27 two-electron levels of added O, and of N, F or Cl in an O's place, lay on average 0.60 eV higher in r²SCAN than in the RPA with G₀W₀'s edge, and 0.42 higher in HSE06 (20 and 14% of G₀W₀'s gap). DD-PBE0's and HISS's differed from the RPA's by 2 and 4% of it (root mean squares).", "lab_check": "No energy or level of this defect in an amorphous film was compared with a measurement, so those and their trends with composition are unchecked. We found no sound measured energy of a peroxide of In, Ga or Zn. In crystals, the enthalpies of making Li₂O₂, SrO₂ and BaO₂ from their metals' oxides and O₂ were compared with measured ones, at 298 K and with r²SCAN's harmonic modes. HSE06's were too high by 0.29 eV for each added O (a root mean square; 49% of their size), which misses our bar of 0.2 eV, DD-PBE0's by 49%, HISS's by 41% and r²SCAN's by 27%. HSE06's changes between metals were off by 17% of the measured changes, within our bar of 50%. In crystalline β-Ga₂O₃ a spin resonance is put down to a hole that traps itself on one O, though that is disputed. r²SCAN's search found none there, which is a miss. HSE06's direct relaxation was added after that, and so doesn't count, but traps one, with its level 0.14 eV (3% of the gap) over the valence edge. HSE06's gap of amorphous InGaZnO₄ is 21% under measured ones, and DD-PBE0's and HISS's are 8 to 9% over.", "cell": {"atoms": "Ga36 Zn36 O90", "side_Å": 12.69, "film's_density_g/cm³": 5.17}, "site": "cell 7, site 114, an O that was chosen for having the largest share of its cell's highest filled level in r²SCAN", "that_O_in_the_perfect_film": {"its_metals_(and_how_many_O_each_has)": "Zn at 1.91 Å (4 O), Zn at 1.99 Å (4 O), Zn at 2.02 Å (5 O), Zn at 2.05 Å (4 O)", "Bader_charge_e": -1.25, "electron's_potential_energy_over_the_mean_at_O_eV": 0.57, "atoms_within_3.5_Å_of_it_xyz": "O 0.00 0.00 0.00; Zn 1.65 0.96 -0.04; Zn -1.34 1.39 0.50; Zn -0.08 -1.06 -1.71; Zn 1.18 -1.40 0.94; O 1.63 -1.89 -0.92; O 1.81 0.37 1.91; O -2.10 -0.99 -1.65; O -1.07 1.44 2.41; O 0.10 0.35 -3.13; Ga 0.53 0.97 3.08; O -0.88 3.20 -0.07; O 2.03 2.71 -0.69; O -3.24 1.18 0.19"}, "cell's_gap_eV": {"r²SCAN": 1.85, "HSE06": 3.09, "DD-PBE0": 4.35, "HISS": 3.98, "HSE06, relaxed": 3.12}, "calculated_static_permittivity_in_the_correction": 10.8, "charges": [{"charge": "+2", "starting_structures": "44, of which 1 shared their charge with a band, or had no bond to hold it", "it_is": "a peroxide ion", "bonds": ["O–O at 1.508 Å"], "its_anions": [{"atom": "O", "its_metals_(and_how_many_O_each_has)": "Zn at 2.00 Å (4 O), Zn at 2.10 Å (5 O), Zn at 2.30 Å (5 O)", "Bader_charge_e": -0.71}, {"atom": "O", "its_metals_(and_how_many_O_each_has)": "Zn at 2.02 Å (4 O), Zn at 2.04 Å (5 O), Zn at 2.07 Å (4 O)", "Bader_charge_e": -0.71}], "from_the_chosen_site_Å": 2.03, "film's_change": {"furthest_move": "O by 1.35 Å", "move_over_0.5_Å": "1 O and 2 Zn", "bonds_broken": "2 Zn–O", "bonds_made": "1 Zn–O"}, "atoms_within_3.5_Å_xyz": "O 0.46 -0.42 -0.42; O -0.46 0.42 0.42; Zn -1.50 0.36 -1.33; Zn 0.58 2.11 0.74; Zn -0.55 -0.16 2.41; Zn 1.17 -2.29 -0.29; Zn 2.31 0.19 -1.22; O 2.39 1.89 -0.17; O 0.34 1.65 2.63; O 0.69 -1.55 2.63; O -1.36 -1.07 -2.74; O -1.13 1.93 -2.40; O 2.14 -1.74 -1.95; O -0.32 -3.28 -1.05; O 1.61 0.74 -2.99; O -3.35 0.56 -0.76", "its_own_atoms'_wavenumbers_cm⁻¹": [833, 428, 403, 342, 255, 208], "formation_energy_eV": {"r²SCAN": 4.33, "HSE06": 4.87, "DD-PBE0": 5.97, "HISS": 5.8, "HSE06, relaxed": 4.88}, "of_which_the_images'_correction_in_r²SCAN_eV": 0.54}, {"charge": "+1", "starting_structures": "12, of which 12 spread the hole over many atoms", "no_form_in_r²SCAN": "r²SCAN found none here.", "the_hole_as_it_relaxed_in_HSE06_directly,_with_that_method's_lengths_and_spins": {"atoms_with_at_least_0.1_of_the_hole's_spin": [{"atom": "O", "its_metals_(and_how_many_O_each_has)": "Zn at 1.93 Å (4 O), Zn at 2.06 Å (4 O), Zn at 2.15 Å (5 O)", "spin": 0.87}], "from_the_chosen_site_Å": 0.6, "from_the_other_charges'_forms_Å": {"+2": 2.4}, "film's_change": {"furthest_move": "O by 0.60 Å", "move_over_0.5_Å": "1 O and 1 Zn", "bonds_broken": "1 Zn–O"}, "formation_energy_eV": {"HSE06, relaxed": 2.67}}}], "levels_from_the_conduction_edge_eV": {"(+2/0)": {"r²SCAN": -2.17, "HSE06": -2.44, "DD-PBE0": -2.99, "HISS": -2.9, "HSE06, relaxed": -2.44}, "(+2/+1)": {"HSE06, relaxed": -2.21}, "(+1/0)": {"HSE06, relaxed": -2.67}}, "those_levels_over_the_valence_edge_eV": {"(+2/0)": {"r²SCAN": -0.32, "HSE06": 0.65, "DD-PBE0": 1.36, "HISS": 1.08, "HSE06, relaxed": 0.67}, "(+2/+1)": {"HSE06, relaxed": 0.9}, "(+1/0)": {"HSE06, relaxed": 0.44}}, "correlation_energy_U,_the_second_electron's_level_less_the_first's_eV": {"HSE06, relaxed": -0.46}, "notes": ["In r²SCAN the level (+2/0) is under the valence edge, so that charge's holes would rather be in the band."], "note_on_the_runs": "A run of rough relaxations has up to four, with the time of all and the steps of the longest.", "run_times": ["rough r²SCAN relaxations of a search, in our DFT code, 25 runs (162 atoms): 173 to 1,259 s each on 4 vCPUs (AMD EPYC, Intel Xeon).", "relaxations with a learned potential, and not DFT (162 atoms): 4 s on one shared H100.", "r²SCAN relaxation and single point, in our DFT code (162 atoms): 498 s on 8 vCPUs (Intel Xeon).", "single points in HSE06, DD-PBE0, HISS, with the search for lower states, in our DFT code (162 atoms): 35 s on one H100.", "HSE06 relaxation and single point, in our DFT code, 2 runs (162 atoms): 20 to 63 s each on one H100.", "r²SCAN force constants by finite differences, in our DFT code, 2 runs (162 atoms): 235 to 334 s each on 8 vCPUs (AMD EPYC).", "r²SCAN relaxation and single point, in our DFT code (162 atoms): 11 s on one H200.", "rough r²SCAN relaxations of a search, in our DFT code (162 atoms): 8 s on one H200.", "single points in HSE06, DD-PBE0, HISS, with the search for lower states, in our DFT code (162 atoms): 34 s on one H200.", "HSE06 relaxation and single point, in our DFT code (162 atoms): 17 s on one H200.", "single points in r²SCAN, HSE06, DD-PBE0, HISS, with the search for lower states, in our DFT code (162 atoms): 113 s on one H200.", "single points in HSE06, with the search for lower states, in our DFT code (162 atoms): 30 s on one H200."]}